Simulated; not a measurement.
{"formula": "InVO4", "space_group": "Cmcm", "property": "pair of antisites", "of": {"defect": "In and V on each other's sites", "charge": 0}, "method": {"name": "r²SCAN supercell, relaxed in a fixed cell", "program": "dft", "known_error": "It wasn't checked against measurement; in seven tests a larger cell changed it by up to 0.34 eV, and may change it by more where the two atoms aren't neighbours or leave their sites."}, "notes": ["Two nearby atoms of unlike elements, from among In and V, were exchanged in a supercell of 96 atoms that repeats every 11.5 Å, and all atoms were relaxed in the fixed cell.", "Only the neutral defect was calculated, though in a crystal with a gap a charged one may cost less.", "The remaining notes are on the crystal's structure and ground state.", "In our tests on thirteen oxides of pentavalent V, the gap in r²SCAN was from 13% narrower than the measured one to 30% wider, and more often wider."], "values": {"energy_to_exchange_two_nearby_atoms_eV": 3.96}, "structure": {"cell": {"a": 5.745, "b": 8.523, "c": 6.645}, "sites": [["In", "4a", 0, 0, 0], ["V", "4c", 0, 0.3599, 0.25], ["O", "8f", 0, 0.248, 0.0458], ["O", "8g", 0.2431, 0.9752, 0.25]], "relaxed_in": "r²SCAN", "starting_structure": "a measured one from the Crystallography Open Database"}, "ground_state": {"method": "r²SCAN", "program": "dft", "energy_above_hull_meV_per_atom": 0, "magnetic_order": "none"}, "notes_on_the_results": {"notes": ["The cheapest pair is In–V (3.49 Å), whose exchange takes 3.96 eV.", "The mean distance to the atoms that were nearest to each site goes from 2.17 to 1.91 Å with V on In's site and from 1.72 to 2.02 Å with In on V's site. The distances that shorten by 0.4 Å or more, to under 3.6 Å, are 1 O–V from 2.14 to 1.64 Å, 4 O–O from 3.05 to 2.62 Å and 2 O–O from 3.35 to 2.88 Å.", "The crystal's gap in r²SCAN is 3.60 eV, and the swap leaves 2.0 electrons in it, about 0.4 eV above the valence band, and 2.0 electrons in it, about 1.0 eV above the valence band, and 2.0 empty states in it, about 1.8 eV above the valence band, and 4.0 empty states in it, about 2.6 eV above the valence band. Further empty levels lie down to about 0.1 eV under the conduction band, and further filled levels lie up to about 0.1 eV above the valence band.", "A learned potential (PET-OMat) gave DFT its first guesses, and found no other low minimum by pushing the atoms around this pair, leaving aside any in which it goes back. Also relaxed: In–V (3.53 Å), 1.02 eV higher."]}, "run_times": {"this_property": ["The learned potential PET-OMat, relaxations of a supercell with an antisite pair (96 atoms, 2 defect positions): 2.5 min on 16 vCPUs (Intel Xeon).", "r²SCAN relaxation in a fixed cell, 3 runs (96 atoms, 8 k-points): from 4.2 min (5 steps) to 10 min (12 steps) on 16 vCPUs (AMD EPYC), summing to 21 min.", "r²SCAN single point, 5 runs (96 atoms): from 1.8 min (16 k-points) to 3.8 min (8 k-points, spin-polarised) on 16 vCPUs (AMD EPYC), summing to 14 min.", "r²SCAN single point, 2 runs (12 atoms): 7 s (64 k-points) and 12 s (128 k-points) on 4 vCPUs (AMD EPYC).", "Together these used 9.8 vCPU-hours.", "Its runs, timed or not, include those on the perfect crystal."]}}